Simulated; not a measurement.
{"material": "amorphous Sb₁₈Ge₅S₅₈Te₁₉", "nominal_atomic_percent": {"Ge": 5.0, "S": 58.0, "Sb": 18.0, "Te": 19.0}, "how_its_cells_were_made": "A learned potential (a NEP) cooled 6 melts of about 100 atoms (starting temperature 1200 K) at 0.7 K/ps, under 0.3 GPa, and another, PET-MAD, annealed them. VASP, in r²SCAN+rVV10 without spin, then relaxed each glass's atoms and volume at 0 K. The melts were cooled under a load, which was chosen to bring six trial glasses near their measured densities. So fast a quench leaves more disorder than a real glass has, and the composition may really crystallise or unmix.", "cell": "Number 5 of 6. One cell's values scatter about the glass's.", "atoms_in_the_cell": {"Ge": 5, "S": 58, "Sb": 18, "Te": 19}, "structure": {"method": "A learned potential's quench, last relaxed in r²SCAN+rVV10 by our DFT code.", "cubic_cell_side_angstrom": 14.309, "positions_angstrom": {"Ge": [[5.81, 6.59, 4.33], [9.92, 4.24, 2.16], [10.72, 12.72, 0.08], [2.21, 10.63, 8.58], [9.62, 3.2, 13.09]], "S": [[10.08, 0.51, 9.5], [4.19, 4.06, 13.93], [7.82, 12.6, 7.71], [0.37, 1.62, 1.46], [0.15, 3.81, 4.35], [2.47, 12.73, 2.6], [0.72, 4.8, 0.8], [3.35, 10.17, 10.44], [5.53, 12.37, 12.49], [7.99, 9.56, 13.7], [5.55, 5.37, 6.22], [5.05, 7.81, 12.17], [7.98, 2.04, 12.07], [3.43, 12.1, 0.86], [0.65, 9.08, 8.19], [9.9, 10.77, 4.79], [3.53, 11.11, 6.84], [1.42, 3.82, 11.58], [11.19, 11.09, 1.5], [13.24, 7.07, 3.17], [11.89, 11.19, 7.79], [1.85, 4.9, 8.24], [8.87, 2.76, 0.86], [4.07, 7.94, 4.42], [3.84, 7.8, 8.01], [11.65, 2.49, 12.5], [8.2, 1.75, 6.92], [8.81, 9.22, 7.79], [9.82, 5.34, 12.62], [1.59, 9.95, 13.47], [10.05, 14.05, 3.53], [6.86, 10.02, 10.11], [7.75, 6.73, 9.9], [4.63, 4.91, 10.18], [12.04, 4.47, 9.63], [14.02, 14.07, 5.26], [12.06, 4.39, 1.65], [11.19, 9.93, 12.27], [3.31, 7.17, 1.22], [0.17, 0.56, 11.17], [8.83, 6.19, 1.63], [0.14, 10.22, 2.07], [7.44, 11.58, 2.28], [4.85, 0.04, 7.58], [9.17, 6.3, 6.6], [7.23, 3.16, 10.43], [0.84, 12.31, 9.16], [2.57, 0.81, 13.38], [0.42, 8.38, 12.91], [11.67, 11.93, 12.46], [0.59, 12.25, 5.36], [9.57, 3.45, 4.22], [11.9, 0.23, 0.39], [11.74, 8.05, 9.31], [12.09, 2.19, 6.84], [5.63, 0.52, 3.81], [8.62, 13.39, 14.22], [4.17, 3.83, 3.35]], "Sb": [[12.92, 2.47, 3.03], [10.37, 0.4, 7.06], [8.19, 12.61, 4.37], [2.74, 6.49, 9.85], [5.2, 11.79, 10.07], [8.97, 11.13, 9.27], [12.21, 4.83, 12.06], [2.48, 5.86, 13.7], [3.15, 6.27, 6.26], [13.31, 10.3, 9.6], [7.89, 11.72, 12.46], [3.62, 2.78, 11.91], [7.66, 0.51, 8.99], [6.41, 5.74, 11.73], [11.67, 12.21, 3.67], [1.05, 5.73, 3.05], [11.09, 8.94, 7.03], [3.27, 0.79, 2.96]], "Te": [[2.51, 9.73, 1.49], [8.38, 4.67, 8.75], [7.66, 8.39, 4.83], [10.85, 5.01, 5.57], [13.52, 0.42, 7.63], [5.83, 8.67, 14.3], [13.42, 6.27, 8.86], [6.11, 4.97, 2.31], [4.08, 2.24, 7.28], [13.97, 13.6, 1.41], [12.45, 8.54, 13.79], [9.54, 8.19, 2.82], [0.95, 2.32, 9.66], [14.02, 9.13, 4.15], [1.91, 13.23, 11.41], [5.72, 2.72, 4.94], [4.55, 0.62, 0.44], [2.76, 13.35, 6.3], [5.83, 10.25, 3.49]]}}, "density": {"method": "The volume that VASP's r²SCAN+rVV10 gave after the learned potential's quench.", "known_error": "It was about 4% under the measured density in 32 chalcogenide glasses and films.", "g_per_cm3": 3.88}, "thermal_conductivity": {"method": "Calculated by the harmonic theory of Allen and Feldman, in r²SCAN+rVV10 without spin, by our plane-wave PAW DFT code. That relaxed the cell's atoms again at its volume, to 0.003 eV/Å, and found its force constants by perturbation theory, at 300 eV and Γ. They were interpolated to 4×4×4 wavevectors, with the long-ranged forces of the Born charges. A mode's diffusivity sums its couplings to the others by the heat flux, and we gave that sum's delta function a Gaussian's standard deviation of 0.46 meV, which is four spacings of the lower half of the modes. The modes have Bose–Einstein statistics, and the structure is frozen at every temperature. Anharmonicity, the long free paths of sound waves, any electrons' heat and a film's interfaces are left out.", "known_error": "It usually reads low, and it failed its check on changes. For about 35 chalcogenide glasses and films at room temperature, it gave a median of about 0.75 of the measured value, and 0.6 to 1.15 for eight in ten. Most bulk selenides read about 0.7, as did Ge₂Sb₂Te₅, the best-measured film, while one laboratory's films and two Te-rich glasses mostly read high. It followed the changes among bulk Ge–Ga–Se glasses, but among like tellurides it did worse than assuming none. Other temperatures are unchecked, and many such glasses soften or crystallise below 600 K.", "cautions": ["Some of these results are doubtful; see the notes after them."], "at_300_k_w_per_m_k": 0.176, "along_x_y_and_z_at_300_k_w_per_m_k": [0.176, 0.191, 0.16], "by_temperature_w_per_m_k": {"100 K": 0.149, "150 K": 0.163, "200 K": 0.17, "250 K": 0.173, "300 K": 0.176, "400 K": 0.178, "500 K": 0.179, "600 K": 0.18}, "notes_on_the_results": {"cautions": ["In this cell, some interpolated modes away from Γ are imaginary, and are left out."]}}, "run_times": ["r²SCAN+rVV10 relaxation, perturbation theory with a field and Allen–Feldman sums in our DFT code (100 atoms): 923 s on 16 vCPUs (AMD EPYC)."]}